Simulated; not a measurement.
{"formula": "CaAg2TiF8", "space_group": "P2/m", "property": "infrared spectrum", "method": {"name": "r²SCAN, from the harmonic vibrations at Γ and the Born charges", "program": "dft", "known_error": "In our tests of r²SCAN on 200 measured infrared and Raman lines of 41 crystals, half of the frequencies were within 1.6% and nine in ten within 7%, soft ones worst, but no intensity was compared with a measurement."}, "notes": ["By symmetry, the optical modes are 8Ag + 7Bg, seen in Raman spectra alone; and 7Au + 11Bu, seen in infrared spectra alone.", "Only a few kinds of bond are examined in naming a mode's motion, so it may also stretch others.", "The lines are at their harmonic, transverse frequencies, and a negative one is imaginary. Stability away from Γ wasn't calculated. Intensities are areas, averaged over directions and for a mole of the formula as it's written. A relative one has the largest as 100, and is null where symmetry forbids the line. Brackets give the direction of the field that is absorbed. Only the main shares of the kinetic energy are given.", "The remaining notes are on the crystal's structure and ground state.", "r²SCAN puts Cu's and Ag's filled d levels too high, so such a compound's gap is typically 1 to 2 eV too narrow, and can close."], "caution": "Some of these results are doubtful; see the notes after them.", "values": {"infrared_active_lines": 18, "strongest_line_cm-1": null, "as_calculated_for_the_unstable_structure": {"strongest_line_cm-1": 558, "its_intensity_km_per_mol": 1241, "total_intensity_km_per_mol": 4304, "highest_polar_longitudinal_frequency_cm-1": 668, "lines": [{"frequency_cm-1": -62, "symmetry": "Bu (⊥ b)", "relative_intensity": 7, "raman_active": false, "kinetic_energy": "F 59%, Ca 33%"}, {"frequency_cm-1": 42, "symmetry": "Bg", "relative_intensity": null, "raman_active": true, "kinetic_energy": "Ag 93%"}, {"frequency_cm-1": 72, "symmetry": "Bg", "relative_intensity": null, "raman_active": true, "kinetic_energy": "Ag 90%"}, {"frequency_cm-1": 74, "symmetry": "Bu (⊥ b)", "relative_intensity": 2, "raman_active": false, "kinetic_energy": "Ag 43%, F 29%, Ca 24%"}, {"frequency_cm-1": 82, "symmetry": "Au (∥ b)", "relative_intensity": 0, "raman_active": false, "kinetic_energy": "Ag 41%, F 25%, Ca 17%"}, {"frequency_cm-1": 82, "symmetry": "Ag", "relative_intensity": null, "raman_active": true, "kinetic_energy": "F 82%, Ag 18%", "motion": "turns TiF₆ groups"}, {"frequency_cm-1": 94, "symmetry": "Bu (⊥ b)", "relative_intensity": 0, "raman_active": false, "kinetic_energy": "F 66%, Ca 22%"}, {"frequency_cm-1": 96, "symmetry": "Ag", "relative_intensity": null, "raman_active": true, "kinetic_energy": "Ag 57%, F 43%"}, {"frequency_cm-1": 111, "symmetry": "Bu (⊥ b)", "relative_intensity": 6, "raman_active": false, "kinetic_energy": "F 57%, Ag 19%"}, {"frequency_cm-1": 115, "symmetry": "Bg", "relative_intensity": null, "raman_active": true, "kinetic_energy": "F 98%", "motion": "turns TiF₆ groups"}, {"frequency_cm-1": 162, "symmetry": "Bu (⊥ b)", "relative_intensity": 2, "raman_active": false, "kinetic_energy": "F 54%, Ag 19%, Ti 16%", "motion": "stretches Ag–F"}, {"frequency_cm-1": 163, "symmetry": "Ag", "relative_intensity": null, "raman_active": true, "kinetic_energy": "F 77%, Ag 23%"}, {"frequency_cm-1": 165, "symmetry": "Au (∥ b)", "relative_intensity": 0, "raman_active": false, "kinetic_energy": "F 100%", "motion": "bends TiF₆ groups"}, {"frequency_cm-1": 182, "symmetry": "Bu (⊥ b)", "relative_intensity": 5, "raman_active": false, "kinetic_energy": "F 54%, Ca 23%"}, {"frequency_cm-1": 191, "symmetry": "Bg", "relative_intensity": null, "raman_active": true, "kinetic_energy": "F 98%", "motion": "turns TiF₆ groups"}, {"frequency_cm-1": 197, "symmetry": "Au (∥ b)", "relative_intensity": 29, "raman_active": false, "kinetic_energy": "F 68%, Ca 27%", "motion": "stretches Ag–F"}, {"frequency_cm-1": 206, "symmetry": "Bg", "relative_intensity": null, "raman_active": true, "kinetic_energy": "F 87%", "motion": "stretches Ag–F"}, {"frequency_cm-1": 256, "symmetry": "Au (∥ b)", "relative_intensity": 9, "raman_active": false, "kinetic_energy": "F 81%", "motion": "stretches Ag–F"}, {"frequency_cm-1": 256, "symmetry": "Bu (⊥ b)", "relative_intensity": 9, "raman_active": false, "kinetic_energy": "F 79%", "motion": "bends TiF₆ groups"}, {"frequency_cm-1": 267, "symmetry": "Au (∥ b)", "relative_intensity": 34, "raman_active": false, "kinetic_energy": "F 68%, Ca 31%", "motion": "bends TiF₆ groups"}, {"frequency_cm-1": 278, "symmetry": "Ag", "relative_intensity": null, "raman_active": true, "kinetic_energy": "F 100%", "motion": "bends TiF₆ groups"}, {"frequency_cm-1": 281, "symmetry": "Bg", "relative_intensity": null, "raman_active": true, "kinetic_energy": "F 99%", "motion": "bends TiF₆ groups"}, {"frequency_cm-1": 288, "symmetry": "Bu (⊥ b)", "relative_intensity": 3, "raman_active": false, "kinetic_energy": "F 69%, Ti 26%", "motion": "bends TiF₆ groups"}, {"frequency_cm-1": 323, "symmetry": "Ag", "relative_intensity": null, "raman_active": true, "kinetic_energy": "F 100%", "motion": "bends TiF₆ groups"}, {"frequency_cm-1": 332, "symmetry": "Au (∥ b)", "relative_intensity": 0, "raman_active": false, "kinetic_energy": "F 74%, Ti 21%", "motion": "bends TiF₆ groups"}, {"frequency_cm-1": 374, "symmetry": "Bu (⊥ b)", "relative_intensity": 27, "raman_active": false, "kinetic_energy": "F 54%, Ca 45%"}, {"frequency_cm-1": 392, "symmetry": "Ag", "relative_intensity": null, "raman_active": true, "kinetic_energy": "F 99%", "motion": "stretches Ag–F"}, {"frequency_cm-1": 446, "symmetry": "Bg", "relative_intensity": null, "raman_active": true, "kinetic_energy": "F 100%", "motion": "stretches Ti–F antisymmetrically"}, {"frequency_cm-1": 467, "symmetry": "Ag", "relative_intensity": null, "raman_active": true, "kinetic_energy": "F 100%", "motion": "stretches Ti–F antisymmetrically"}, {"frequency_cm-1": 501, "symmetry": "Bu (⊥ b)", "relative_intensity": 71, "raman_active": false, "kinetic_energy": "F 59%, Ti 40%", "motion": "stretches Ti–F antisymmetrically"}, {"frequency_cm-1": 558, "symmetry": "Bu (⊥ b)", "relative_intensity": 100, "raman_active": false, "kinetic_energy": "F 54%, Ti 45%", "motion": "stretches Ti–F antisymmetrically"}, {"frequency_cm-1": 567, "symmetry": "Au (∥ b)", "relative_intensity": 41, "raman_active": false, "kinetic_energy": "F 50%, Ti 47%", "motion": "stretches Ti–F antisymmetrically"}, {"frequency_cm-1": 586, "symmetry": "Ag", "relative_intensity": null, "raman_active": true, "kinetic_energy": "F 100%", "motion": "stretches Ti–F symmetrically"}]}}, "structure": {"cell": {"a": 4.711, "b": 6.807, "c": 5.661, "beta": 92.89}, "sites": [["Ag", "2i", 0, 0.259, 0], ["Ca", "1g", 0.5, 0, 0.5], ["Ti", "1h", 0.5, 0.5, 0.5], ["F", "2m", 0.1314, 0, 0.2539], ["F", "2n", 0.1768, 0.5, 0.2986], ["F", "4o", 0.3574, 0.2944, 0.6848]], "relaxed_in": "r²SCAN", "starting_structure": "a calculated one from the Alexandria database"}, "ground_state": {"method": "r²SCAN", "program": "dft", "energy_above_hull_meV_per_atom": 81, "magnetic_order": "none"}, "notes_on_the_results": {"notes": ["No line or strength counts as a value, since the structure is unstable.", "The Born charges, as means over directions and each element's atoms, are 1.33 for Ag, 2.45 for Ca, 4.76 for Ti and −1.23 for F. A line's dipole needn't follow from the mean Born charges, since their principal values run from 1.00 to 1.54 for Ag, from 1.76 to 2.88 for Ca and from −2.48 to −0.61 for F.", "An imaginary frequency means that in r²SCAN the crystal would distort along that vibration. Moving the atoms along the vibration at 62i cm⁻¹ would lower the space group to Pm."]}, "run_times": {"this_property": ["r²SCAN DFPT Γ-point phonons, permittivity and Born charges with their ground state (12 atoms, 80 k-points, further k-points of its own for the field's response): 61 s on 16 vCPUs (Intel Xeon)."]}}